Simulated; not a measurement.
{"formula": "GdPtBi", "space_group": "F-43m", "property": "altermagnetism and spin splitting", "method": {"name": "r²SCAN+rVV10", "program": "dft", "known_error": "Its classing of a given order agreed with a second analysis for all 137 antiferromagnets in our tests, so it is as sure as the calculated order and structure."}, "notes": ["In the calculated order, spins are opposed in half of the Gd–Gd pairs at 4.75 Å and in all at 6.71 Å. The real crystal's pattern can be another.", "The values leave out spin–orbit coupling."], "caution": "The crystal's structure or ground state is in some doubt; see the notes after the results.", "structure": {"cell": {"a": 6.711}, "sites": [["Gd", "4a", 0, 0, 0], ["Pt", "4c", 0.25, 0.25, 0.25], ["Bi", "4b", 0.5, 0.5, 0.5]], "relaxed_in": "r²SCAN+rVV10", "starting_structure": "a calculated one from the Materials Project"}, "values": {"is_altermagnet": false, "largest_spin_moment_within_a_sphere_μB": 7.05}, "measured": ["Measured: ordered moment 7.6 μB (half-Heusler (MgAgAs type), for Gd, 0 K, neutron powder diffraction)."], "ground_state": {"method": "r²SCAN+rVV10", "program": "dft", "energy_above_hull_meV_per_atom": 0, "magnetic_order": "antiferromagnetic"}, "notes_on_the_results": {"notes": ["It isn't an altermagnet, since a translation takes one spin's atoms to the other's, which makes the two spins' bands the same at every k-point. None of the orders that were searched is one.", "The remaining notes are on the crystal's structure and ground state.", "The ground state's bands, in r²SCAN+rVV10, touch or overlap only slightly, and that functional can close a real gap.", "r²SCAN+rVV10 can choose the wrong magnetic order in a metal."]}}